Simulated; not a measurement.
{"material": "Sc₅Pb₃ on Si(001)", "family": "metallic compounds on silicon and germanium", "design": {"semiconductor": "Si", "face": "(001)", "contact": "Sc5Pb3"}, "name": "Sc₅Pb₃ on Si(001)", "semiconductor": "Si", "semiconductor_face": "(001)", "contact": "Sc5Pb3", "contact_structure": "relaxed from COD 2310215", "contact_space_group": "P6_3/mcm", "spin": "none, so any magnetic order is left out", "terminating_element": null, "segregated_element": null, "method": "Periodic cells of alternating semiconductor and contact, each with two interfaces and its own orientation of the contact, which takes the strain. The learned potential PET-MAD chose each cell's endings and arrangement. Our DFT code then relaxed all but the semiconductor's middle in r²SCAN (PAW, 480 eV). A barrier joins r²SCAN's Fermi level to the bulk's HSE06 band edges through the electrostatic potential in that middle, with spin–orbit coupling in the valence edge. It and the interface energy are means of the cell's two interfaces. The interface energy is against the bulk semiconductor and the strained contact, whose strain energy is the learned potential's, at the chemical potentials given, which are in the middle of any range that is left free, and against the pure element for any added atoms. That with no reservoir has each cell at the potentials that favour it least, of those that the two crystals allow. A relaxation has settled once its forces are under 0.12 eV/Å and the next step promises under 0.03 eV, or once they are under 0.35 eV/Å and two steps have gained under 0.03 eV.", "check_against_measurements": {"summary": "This method failed its comparison with measurements on such contacts. Against published barriers of 12 compound contacts on Si and Ge, half of them sputtered nitrides and most with one reading, it was 0.30 eV off (root mean square). The difference between two contacts was 0.36 eV off, which is worse than the 0.26 eV of predicting none, and had the right sign in only 7 of 18 pairs that differ by 0.2 eV or more. Three of the nitrides, including the worst miss, had an amorphous layer at the interface, which the calculation lacks, but it fails without them too. SiGe and interface energies are unchecked. So these values are this method's, and aren't known to be a real contact's.", "properties": {}}, "notes": ["every interface is clean and at 0 K; the search lets the outer 3 to 4 Å of each crystal mix, which for a reactive metal can take up most or all of the contact, as that may be only 11 Å thick", "the search is short and can miss the lowest arrangement, and the barriers have no image lowering or band bending", "the k-mesh is shifted to leave out the zone's centre, so states at a band's very edge aren't sampled; a negative barrier means that the Fermi level lies in the band, and its size is rough", "VASP supplied the band edges' small steps from the k-mesh to the true extrema, and the spin–orbit shift"], "caution": "Some of these results are doubtful; see the notes after them.", "electron_barrier_eV": 0.14, "hole_barrier_eV": 0.98, "hse06_band_gap_eV": 1.12, "interface_energy_J_per_m2": 0.29, "interface_energy_with_no_reservoir_J_per_m2": 0.55, "values_are": "means over the cells", "cells_without_a_result": 0, "barrier_standard_error_eV": 0.17, "barrier_standard_error_is": "from the difference between a cell's two interfaces", "chemical_potentials_against_the_elements_eV": {"Si": 0.0, "Sc": -0.5, "Pb": -0.83}, "cells": [{"contact_face": "(11-21)", "contact_strains_percent": [4.4, 2.5], "area_angstrom2": 118.4, "formula": "Pb24Sc48Si133", "electron_barrier_eV": 0.14, "hole_barrier_eV": 0.98, "interface_energy_J_per_m2": 0.29, "rough_electron_barriers_at_the_semiconductors_upper_and_lower_faces_from_the_field_in_its_middle_eV": [0.31, -0.04], "depth_of_the_deepest_atom_whose_bonding_differs_from_the_bulks_angstrom": 4.2, "k_mesh": [4, 4, 1], "largest_force_eV_per_angstrom": 0.08, "relaxation_settled": true, "thickest_mixed_layer_angstrom": 4.7, "contact_atoms": 72, "contact_atoms_over_3.6_angstrom_from_the_semiconductors": 37, "structure_from_the_learned_potential": {"lattice_angstrom": [[7.693, 7.693, 0.0], [-7.693, 7.693, 0.0], [-4.053, 2.888, 37.081]], "species": ["Sc", "Pb", "Pb", "Pb", "Sc", "Pb", "Pb", "Pb", "Sc", "Sc", "Sc", "Sc", "Sc", "Sc", "Sc", "Sc", "Si", "Si", "Si", "Si", "Si", "Si", "Si", "Si", "Si", "Si", "Si", "Si", "Si", "Si", "Si", "Si", "Si", "Si", "Si", "Si", "Si", "Si", "Si", "Si", "Si", "Si", "Si", "Si", "Si", "Si", "Si", "Si", "Si", "Si", "Si", "Si", "Si", "Si", "Si", "Si", "Si", "Si", "Si", "Si", "Si", "Si", "Si", "Si", "Si", "Si", "Si", "Si", "Si", "Si", "Si", "Si", "Si", "Si", "Si", "Si", "Si", "Si", "Si", "Si", "Si", "Si", "Si", "Si", "Si", "Si", "Si", "Si", "Si", "Si", "Si", "Si", "Si", "Si", "Si", "Si", "Si", "Si", "Si", "Si", "Si", "Si", "Si", "Si", "Si", "Si", "Si", "Si", "Si", "Si", "Si", "Si", "Si", "Si", "Si", "Si", "Si", "Si", "Si", "Si", "Si", "Si", "Si", "Si", "Si", "Si", "Si", "Si", "Si", "Si", "Si", "Si", "Si", "Si", "Si", "Si", "Sc", "Sc", "Si", "Si", "Si", "Si", "Si", "Si", "Si", "Si", "Si", "Sc", "Si", "Si", "Sc", "Si", "Sc", "Sc", "Sc", "Sc", "Sc", "Sc", "Pb", "Pb", "Si", "Sc", "Pb", "Pb", "Pb", "Sc", "Pb", "Sc", "Sc", "Sc", "Sc", "Sc", "Sc", "Sc", "Pb", "Pb", "Pb", "Sc", "Sc", "Pb", "Pb", "Pb", "Sc", "Sc", "Sc", "Sc", "Sc", "Sc", "Sc", "Sc", "Pb", "Pb", "Pb", "Sc", "Sc", "Pb", "Pb", "Pb", "Sc", "Sc", "Sc", "Sc", "Sc", "Sc", "Sc"], "cartesian_positions_angstrom": [[3.842, 5.317, -13.39], [-0.956, 13.252, -13.393], [0.947, 5.569, -13.4], [-3.84, 9.638, -12.77], [3.848, 10.177, -12.932], [-0.866, 2.382, -12.812], [0.872, 10.071, -12.81], [-3.858, 5.777, -12.706], [-6.619, 7.628, -12.312], [-1.076, 7.629, -12.308], [2.114, 7.588, -11.244], [5.584, 7.589, -11.237], [1.689, 3.644, -11.058], [-1.687, 11.333, -11.05], [-2.002, 4.108, -10.676], [2.002, 11.797, -10.669], [3.85, 5.543, -10.466], [0.011, 13.541, -10.379], [-0.002, 5.848, -10.379], [-0.056, 1.715, -10.255], [0.065, 9.408, -10.249], [3.852, 9.659, -10.265], [-3.838, 8.892, -10.119], [-3.84, 6.4, -9.988], [5.758, 5.775, -8.95], [1.948, 5.772, -8.951], [-1.888, 9.53, -8.848], [-5.791, 9.528, -8.856], [5.75, 9.571, -8.828], [1.957, 9.569, -8.827], [-5.881, 5.912, -8.747], [-1.797, 5.912, -8.746], [-1.926, 11.533, -7.561], [1.935, 3.837, -7.563], [1.927, 11.561, -7.503], [-1.917, 3.869, -7.503], [5.737, 7.65, -7.484], [1.955, 7.649, -7.484], [-1.879, 7.742, -7.35], [-5.816, 7.743, -7.353], [-0.06, 0.002, -6.084], [0.023, 3.845, -6.158], [3.851, 11.538, -6.14], [-3.847, 7.699, -6.079], [-3.843, 11.544, -6.168], [3.846, 7.683, -6.11], [0.06, 7.695, -6.084], [-0.014, 11.539, -6.157], [0.0, 1.923, -4.76], [0.0, 5.77, -4.76], [-3.846, 5.77, -4.76], [-3.846, 9.616, -4.76], [3.846, 5.77, -4.76], [3.846, 9.616, -4.76], [0.0, 9.616, -4.76], [0.0, 13.462, -4.76], [-5.77, 5.77, -3.4], [1.923, 1.923, -3.4], [-1.923, 1.923, -3.4], [-1.923, 5.77, -3.4], [-1.923, 9.616, -3.4], [5.77, 5.77, -3.4], [1.923, 5.77, -3.4], [1.923, 9.616, -3.4], [-5.77, 7.693, -2.04], [1.923, 3.846, -2.04], [-1.923, 3.846, -2.04], [-1.923, 7.693, -2.04], [-1.923, 11.539, -2.04], [5.77, 7.693, -2.04], [1.923, 7.693, -2.04], [1.923, 11.539, -2.04], [3.846, 11.539, -0.68], [-3.846, 7.693, -0.68], [0.0, 0.0, -0.68], [0.0, 3.846, -0.68], [0.0, 7.693, -0.68], [0.0, 11.539, -0.68], [3.846, 3.846, -0.68], [3.846, 7.693, -0.68], [-3.846, 5.77, 0.68], [-3.846, 9.616, 0.68], [0.0, 1.923, 0.68], [0.0, 5.77, 0.68], [0.0, 9.616, 0.68], [0.0, 13.462, 0.68], [3.846, 5.77, 0.68], [3.846, 9.616, 0.68], [-1.923, 1.923, 2.04], [-1.923, 5.77, 2.04], [1.923, 13.462, 2.04], [-5.77, 9.616, 2.04], [1.923, 5.77, 2.04], [1.923, 9.616, 2.04], [-1.923, 9.616, 2.04], [5.77, 5.77, 2.04], [-1.923, 3.846, 3.4], [-1.923, 7.693, 3.4], [-5.77, 7.693, 3.4], [1.923, 3.846, 3.4], [1.923, 7.693, 3.4], [1.923, 11.539, 3.4], [-1.923, 11.539, 3.4], [5.77, 7.693, 3.4], [0.0, 0.0, 4.76], [0.0, 3.846, 4.76], [-3.846, 3.846, 4.76], [-3.846, 7.693, 4.76], [3.846, 3.846, 4.76], [3.846, 7.693, 4.76], [0.0, 7.693, 4.76], [0.0, 11.539, 4.76], [0.012, 1.919, 6.131], [0.011, 5.773, 6.12], [-3.894, 5.788, 6.089], [-3.835, 9.594, 6.132], [3.913, 5.775, 6.096], [3.838, 9.61, 6.104], [-0.035, 9.608, 6.158], [-0.017, 13.464, 6.136], [2.024, 5.807, 7.439], [-1.993, 5.836, 7.422], [-1.93, 1.916, 7.444], [-5.783, 5.811, 7.48], [1.914, 9.603, 7.46], [-5.739, 9.502, 7.498], [-1.93, 13.418, 7.543], [-1.967, 9.632, 7.592], [2.152, 3.787, 8.717], [-1.99, 3.86, 8.726], [1.814, 11.554, 8.753], [5.737, 7.698, 8.825], [2.005, 7.753, 8.916], [-5.634, 7.62, 8.974], [-2.032, 11.554, 9.022], [-1.778, 7.699, 8.997], [0.016, 5.618, 9.167], [-3.778, 9.257, 10.14], [-3.942, 3.958, 9.996], [0.014, 15.342, 10.08], [-0.037, 11.512, 10.177], [3.9, 7.724, 10.256], [0.201, 7.986, 10.425], [3.618, 4.24, 10.492], [1.141, 3.937, 10.829], [-2.193, 7.034, 11.291], [4.038, 9.826, 11.406], [-1.475, 4.036, 11.404], [0.401, 1.836, 11.522], [-0.113, 13.482, 11.601], [2.193, 6.213, 11.846], [-3.762, 5.348, 11.907], [-5.666, 7.344, 12.116], [-1.968, 11.532, 12.109], [1.709, 11.432, 12.166], [5.704, 7.786, 12.178], [-0.298, 8.179, 13.099], [2.356, 3.19, 13.204], [-3.262, 8.799, 13.328], [2.737, 8.663, 13.569], [-0.174, 10.751, 13.907], [-2.928, 3.282, 13.906], [-0.178, 5.039, 13.884], [-0.159, 1.32, 14.194], [4.375, 5.548, 14.273], [-0.246, 13.401, 14.495], [-4.941, 5.513, 14.583], [1.734, 10.4, 15.708], [-2.133, 10.319, 15.599], [-5.285, 8.351, 15.608], [4.93, 8.321, 15.662], [-2.086, 6.345, 15.677], [1.653, 6.285, 15.674], [-0.197, 3.299, 16.617], [2.77, 3.459, 16.793], [-3.161, 3.438, 16.949], [7.482, 7.508, 17.234], [-5.369, 5.735, 17.47], [4.906, 5.698, 17.326], [-0.237, 11.619, 17.562], [2.787, 7.968, 17.804], [-3.209, 7.983, 17.807], [-0.208, 8.065, 18.057], [1.617, 4.97, 19.048], [-2.006, 4.981, 19.107], [2.378, 10.765, 19.089], [-2.826, 10.783, 19.054], [5.674, 8.862, 19.146], [-6.098, 8.882, 19.126], [-0.204, 13.381, 20.292], [-4.858, 5.859, 20.397], [4.455, 5.873, 20.33], [-0.217, 9.892, 20.524], [2.338, 8.128, 20.743], [-2.752, 8.128, 20.734], [-0.191, 6.355, 20.957], [2.748, 2.747, 21.329], [4.536, 10.434, 21.355], [-0.203, 2.863, 21.669], [-5.9, 7.631, 22.501], [5.478, 7.61, 22.486], [2.2, 5.521, 22.554], [-2.592, 5.527, 22.567], [-2.079, 11.109, 22.382], [1.653, 11.1, 22.394]]}, "structure_relaxed_in_r2scan": {"lattice_angstrom": [[7.693, 7.693, 0.0], [-7.693, 7.693, 0.0], [-4.082, 2.924, 37.077]], "species": ["Sc", "Pb", "Pb", "Pb", "Sc", "Pb", "Pb", "Pb", "Sc", "Sc", "Sc", "Sc", "Sc", "Sc", "Sc", "Sc", "Si", "Si", "Si", "Si", "Si", "Si", "Si", "Si", "Si", "Si", "Si", "Si", "Si", "Si", "Si", "Si", "Si", "Si", "Si", "Si", "Si", "Si", "Si", "Si", "Si", "Si", "Si", "Si", "Si", "Si", "Si", "Si", "Si", "Si", "Si", "Si", "Si", "Si", "Si", "Si", "Si", "Si", "Si", "Si", "Si", "Si", "Si", "Si", "Si", "Si", "Si", "Si", "Si", "Si", "Si", "Si", "Si", "Si", "Si", "Si", "Si", "Si", "Si", "Si", "Si", "Si", "Si", "Si", "Si", "Si", "Si", "Si", "Si", "Si", "Si", "Si", "Si", "Si", "Si", "Si", "Si", "Si", "Si", "Si", "Si", "Si", "Si", "Si", "Si", "Si", "Si", "Si", "Si", "Si", "Si", "Si", "Si", "Si", "Si", "Si", "Si", "Si", "Si", "Si", "Si", "Si", "Si", "Si", "Si", "Si", "Si", "Si", "Si", "Si", "Si", "Si", "Si", "Si", "Si", "Si", "Sc", "Sc", "Si", "Si", "Si", "Si", "Si", "Si", "Si", "Si", "Si", "Sc", "Si", "Si", "Sc", "Si", "Sc", "Sc", "Sc", "Sc", "Sc", "Sc", "Pb", "Pb", "Si", "Sc", "Pb", "Pb", "Pb", "Sc", "Pb", "Sc", "Sc", "Sc", "Sc", "Sc", "Sc", "Sc", "Pb", "Pb", "Pb", "Sc", "Sc", "Pb", "Pb", "Pb", "Sc", "Sc", "Sc", "Sc", "Sc", "Sc", "Sc", "Sc", "Pb", "Pb", "Pb", "Sc", "Sc", "Pb", "Pb", "Pb", "Sc", "Sc", "Sc", "Sc", "Sc", "Sc", "Sc"], "cartesian_positions_angstrom": [[3.848, 5.33, -13.4], [-0.938, 13.244, -13.359], [0.942, 5.559, -13.353], [-3.833, 9.648, -12.774], [3.847, 10.165, -12.872], [-0.85, 2.343, -12.77], [0.855, 10.039, -12.775], [-3.854, 5.721, -12.645], [-6.612, 7.603, -12.266], [-1.077, 7.607, -12.266], [2.121, 7.593, -11.196], [5.576, 7.592, -11.194], [1.742, 3.614, -11.041], [-1.734, 11.304, -11.042], [-1.99, 4.042, -10.615], [1.989, 11.733, -10.616], [3.848, 5.513, -10.482], [0.007, 13.523, -10.349], [-0.005, 5.832, -10.35], [-0.044, 1.681, -10.226], [0.043, 9.372, -10.228], [3.848, 9.639, -10.243], [-3.845, 8.917, -10.1], [-3.846, 6.429, -10.0], [5.744, 5.752, -8.955], [1.95, 5.753, -8.956], [-1.9, 9.545, -8.825], [-5.792, 9.546, -8.828], [5.767, 9.577, -8.802], [1.925, 9.575, -8.804], [-5.881, 5.925, -8.742], [-1.81, 5.925, -8.742], [-1.932, 11.54, -7.541], [1.932, 3.848, -7.542], [1.921, 11.586, -7.494], [-1.921, 3.894, -7.492], [5.733, 7.646, -7.491], [1.96, 7.646, -7.492], [-1.881, 7.751, -7.349], [-5.812, 7.751, -7.35], [-0.065, -0.002, -6.089], [0.014, 3.85, -6.152], [3.846, 11.538, -6.142], [-3.846, 7.702, -6.081], [-3.847, 11.545, -6.156], [3.846, 7.683, -6.109], [0.065, 7.69, -6.089], [-0.014, 11.543, -6.152], [0.0, 1.923, -4.76], [0.0, 5.77, -4.76], [-3.846, 5.77, -4.76], [-3.846, 9.616, -4.76], [3.846, 5.77, -4.76], [3.846, 9.616, -4.76], [0.0, 9.616, -4.76], [0.0, 13.462, -4.76], [-5.77, 5.77, -3.4], [1.923, 1.923, -3.4], [-1.923, 1.923, -3.4], [-1.923, 5.77, -3.4], [-1.923, 9.616, -3.4], [5.77, 5.77, -3.4], [1.923, 5.77, -3.4], [1.923, 9.616, -3.4], [-5.77, 7.693, -2.04], [1.923, 3.846, -2.04], [-1.923, 3.846, -2.04], [-1.923, 7.693, -2.04], [-1.923, 11.539, -2.04], [5.77, 7.693, -2.04], [1.923, 7.693, -2.04], [1.923, 11.539, -2.04], [3.846, 11.539, -0.68], [-3.846, 7.693, -0.68], [0.0, 0.0, -0.68], [0.0, 3.846, -0.68], [0.0, 7.693, -0.68], [0.0, 11.539, -0.68], [3.846, 3.846, -0.68], [3.846, 7.693, -0.68], [-3.846, 5.77, 0.68], [-3.846, 9.616, 0.68], [0.0, 1.923, 0.68], [0.0, 5.77, 0.68], [0.0, 9.616, 0.68], [0.0, 13.462, 0.68], [3.846, 5.77, 0.68], [3.846, 9.616, 0.68], [-1.923, 1.923, 2.04], [-1.923, 5.77, 2.04], [1.923, 13.462, 2.04], [-5.77, 9.616, 2.04], [1.923, 5.77, 2.04], [1.923, 9.616, 2.04], [-1.923, 9.616, 2.04], [5.77, 5.77, 2.04], [-1.923, 3.846, 3.4], [-1.923, 7.693, 3.4], [-5.77, 7.693, 3.4], [1.923, 3.846, 3.4], [1.923, 7.693, 3.4], [1.923, 11.539, 3.4], [-1.923, 11.539, 3.4], [5.77, 7.693, 3.4], [0.0, 0.0, 4.76], [0.0, 3.846, 4.76], [-3.846, 3.846, 4.76], [-3.846, 7.693, 4.76], [3.846, 3.846, 4.76], [3.846, 7.693, 4.76], [0.0, 7.693, 4.76], [0.0, 11.539, 4.76], [0.011, 1.913, 6.113], [0.045, 5.767, 6.094], [-3.908, 5.786, 6.095], [-3.856, 9.6, 6.143], [3.932, 5.775, 6.108], [3.842, 9.614, 6.098], [-0.039, 9.609, 6.138], [-0.011, 13.473, 6.146], [2.041, 5.77, 7.445], [-1.95, 5.822, 7.348], [-1.925, 1.907, 7.431], [-5.786, 5.836, 7.519], [1.916, 9.598, 7.442], [-5.776, 9.523, 7.505], [-1.908, 13.424, 7.577], [-1.954, 9.639, 7.56], [2.104, 3.772, 8.777], [-1.972, 3.871, 8.654], [1.788, 11.545, 8.748], [5.766, 7.717, 8.852], [2.003, 7.739, 8.887], [-5.574, 7.677, 9.0], [-2.027, 11.522, 9.015], [-1.736, 7.681, 8.884], [0.029, 5.624, 9.186], [-3.528, 8.74, 10.637], [-3.941, 3.993, 9.93], [0.056, 15.383, 10.115], [-0.042, 11.418, 10.211], [3.888, 7.782, 10.245], [0.195, 8.19, 10.329], [3.677, 3.888, 10.47], [1.083, 4.013, 10.932], [-1.697, 6.699, 11.098], [4.007, 9.882, 11.414], [-1.583, 3.936, 11.316], [0.34, 1.875, 11.572], [-0.165, 13.467, 11.596], [2.411, 6.111, 11.87], [-3.783, 5.609, 11.677], [-5.866, 7.35, 12.286], [-2.003, 11.546, 12.137], [1.759, 11.552, 12.21], [5.698, 7.813, 12.165], [-0.368, 8.232, 13.054], [2.335, 3.135, 13.269], [-3.309, 8.671, 13.552], [2.724, 8.664, 13.571], [-0.175, 10.785, 13.884], [-2.968, 3.373, 13.907], [-0.233, 5.082, 13.81], [-0.196, 1.298, 14.243], [4.377, 5.541, 14.304], [-0.278, 13.398, 14.559], [-4.984, 5.531, 14.628], [1.646, 10.367, 15.733], [-2.11, 10.313, 15.631], [-5.336, 8.37, 15.707], [4.904, 8.359, 15.66], [-2.088, 6.42, 15.696], [1.583, 6.325, 15.668], [-0.219, 3.346, 16.592], [2.749, 3.493, 16.799], [-3.196, 3.45, 16.951], [7.439, 7.521, 17.293], [-5.402, 5.758, 17.517], [4.886, 5.703, 17.321], [-0.264, 11.634, 17.598], [2.769, 7.986, 17.82], [-3.24, 8.006, 17.868], [-0.228, 8.126, 18.086], [1.6, 4.997, 19.066], [-2.054, 4.989, 19.134], [2.37, 10.785, 19.122], [-2.876, 10.811, 19.104], [5.617, 8.89, 19.158], [-6.12, 8.92, 19.137], [-0.236, 13.34, 20.308], [-4.883, 5.859, 20.428], [4.425, 5.884, 20.338], [-0.244, 9.921, 20.568], [2.294, 8.134, 20.768], [-2.761, 8.134, 20.779], [-0.222, 6.372, 20.964], [2.712, 2.739, 21.384], [4.512, 10.431, 21.404], [-0.236, 2.908, 21.743], [-5.918, 7.599, 22.538], [5.447, 7.577, 22.513], [2.166, 5.527, 22.551], [-2.607, 5.527, 22.578], [-2.112, 11.159, 22.382], [1.631, 11.144, 22.398]]}}], "notes_on_the_results": {"notes": ["at electron barriers under 0.11 eV the Fermi level is inside r²SCAN's own conduction band, whose electrons may hold the barrier up", "in its cell the two crystals have mixed, so the interface isn't abrupt: the barrier there is that of the mixed layer found, and not of the contact's own crystal and face, and the interface energy includes the heat of that reaction, as far as this thin cell and short search let it go", "the search could add or remove atoms at the chemical potentials given, as if from a reservoir, and the interface energy includes what that gained; had the two crystals been their only source, with pure elements left over, the same cells would give 0.55 J/m², or less if those elements reacted in turn"]}, "run_times": ["structure search with the learned potential PET-MAD (205 atoms): 926 s on 16 vCPUs (AMD EPYC).", "r²SCAN relaxation in our DFT code (205 atoms): 394 s on 16 vCPUs (AMD EPYC).", "r²SCAN single point in our DFT code (205 atoms): 572 s on 60 vCPUs (AMD EPYC)."]}